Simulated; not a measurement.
{"formula": "LaCe3O4Se3", "space_group": "Amm2", "property": "magnetic ground state among collinear orders", "method": {"name": "r²SCAN", "program": "dft", "known_error": "On compounds of Ce, Yb and the actinides in our tests, it told rightly whether a magnet has a net moment or is an antiferromagnet in 29 of 41, and gave moments to 30 of 43 that have no magnetic order. Its competing phases and elements may have used any of our builds. Put on one zero, their energies agreed within 0.13 meV per atom in nine of ten, but about one magnetic run in fifty ended in another state."}, "notes": ["The moments are spins alone, and a site's is that within a sphere whose radius is about 0.4 of its atom's shortest bond.", "A label such as Ce1 counts that element's sites, in the structure's order.", "The polarisation is averaged over about 0.1 eV.", "r²SCAN leaves the 4f electron of trivalent Ce at the Fermi level, which can make an insulator a metal. A partly filled 4f shell has several states in r²SCAN, and a calculation can end in one that is up to 0.1 eV per atom above the lowest.", "Without a U, r²SCAN can turn an insulating oxide or halide with moments into a metal.", "r²SCAN can give a metal moments that are too large, or that the real one lacks, and can choose the wrong order.", "The moment on Ce is the spin alone, without the orbital moment, which opposes the spin and is usually larger."], "caution": "Some of these results are doubtful; see the notes after them.", "structure": {"cell": {"a": 8.505, "b": 4.062, "c": 13.095}, "sites": [["La", "2a", 0, 0, 0], ["Ce", "2b", 0.5, 0, 0.0197], ["Ce", "4c", 0.2382, 0, 0.6862], ["O", "2a", 0, 0, 0.5893], ["O", "2b", 0.5, 0, 0.6179], ["O", "4c", 0.2465, 0, 0.0909], ["Se", "2a", 0, 0, 0.3106], ["Se", "4c", 0.3524, 0, 0.3591]], "relaxed_in": "r²SCAN", "starting_structure": "a calculated one from the Open Quantum Materials Database"}, "values": {"magnetic_order": "ferrimagnetic", "kind_of_order_is_decided_in_this_method": false, "net_moment_μB_per_formula_unit": 0.98, "magnetisation_T": 0.05, "site_moments_μB": {"Ce1": 0.91, "Ce2": [0.93, -0.93]}, "spin_polarisation_at_fermi_level_percent": 58, "list_of_orders": [{"order": "spins opposed in none of the Ce1–Ce2 pairs at 3.72 Å, none of the Ce2–Ce2 pairs at 4.06 Å, none at 4.46 Å, all of the Ce1–Ce2 pairs at 4.90 Å and all at 6.37 Å", "energy_meV_per_magnetic_atom": -17.5}, {"order": "spins opposed in half of the Ce1–Ce2 pairs at 3.72 Å, 2/3 of the Ce2–Ce2 pairs at 4.06 Å, none at 4.46 Å, none of the Ce1–Ce2 pairs at 4.90 Å and all at 6.37 Å", "energy_meV_per_magnetic_atom": -17.0}, {"order": "spins opposed in none of the Ce1–Ce2 pairs at 3.72 Å, 1/3 of the Ce2–Ce2 pairs at 4.06 Å, none at 4.46 Å, all of the Ce1–Ce2 pairs at 4.90 Å and all at 6.37 Å", "energy_meV_per_magnetic_atom": -16.7}, {"order": "the ground state's order (spins opposed in half of the Ce1–Ce2 pairs at 3.72 Å, 1/3 of the Ce2–Ce2 pairs at 4.06 Å, all at 4.46 Å, half of the Ce1–Ce2 pairs at 4.90 Å and half at 6.37 Å)", "energy_meV_per_magnetic_atom": -16.3}, {"order": "spins opposed in all of the Ce1–Ce2 pairs at 3.72 Å, none of the Ce2–Ce2 pairs at 4.06 Å, none at 4.46 Å, all of the Ce1–Ce2 pairs at 4.90 Å and all at 6.37 Å", "energy_meV_per_magnetic_atom": 0}]}, "ground_state": {"method": "r²SCAN", "program": "dft", "energy_above_hull_meV_per_atom": 44}, "notes_on_the_results": {"notes": ["By their coarse meshes of k-points, the list's energies can be several meV off.", "The magnetic order is undecided, since the lowest states are too close to rank with confidence. One of them has opposed spins and no net moment, and the values are for another. Spins are opposed in half of the Ce1–Ce2 pairs at 3.72 Å and in 1/3 of the Ce2–Ce2 pairs at 4.06 Å. The pairs that Se bridges at over 140° are Ce–Se–Ce at 6.37 Å (174°), half opposed.", "This is the lowest state found from 15 collinear starts. The list's distances and energies, per Ce, are from rougher runs with fewer k-points, on the structure relaxed from parallel spins. With the two compared states relaxed and with the full k-points, this state lies 0.5 meV per Ce below the state that parallel spins led to. The order that is lowest in the list was relaxed too, and ended clearly higher. Some spins of a parallel start turned over by themselves, so there is no relaxed parallel state to compare with. The list leaves out further states, from −16.7 up.", "In its magnetic order, a distortion shifts atoms by up to 0.02 Å, which is averaged out in the structure that is given.", "It isn't a half-metal: the minority spin has a gap of 0.08 eV, but the bands that touch have opposite spins."]}}